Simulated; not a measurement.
{"formula": "ZnTe", "space_group": "F-43m", "property": "sound speeds, the Debye temperature, and rough estimates of the thermal conductivity", "method": {"name": "Christoffel's equation for sound, starting from the crystal as relaxed in rVV10", "program": "VASP 6.6.1", "run_in": "rVV10", "by_quantity": ["Debye temperature, longitudinal speed of sound, transverse speed of sound: rVV10, from the elastic constants"], "in_general": "The elastic constants, from strained cells in the ground state's own method, give the speeds and the Debye temperature. Cahill's model gives the conductivity of a glass, and Slack's formula a rough one for the crystal, with no scattering calculated and the anharmonicity guessed from Poisson's ratio. In our test on 51 measured crystals, with r²SCAN's elastic constants, Slack's was typically off by a factor of 2.6, either way. The ground state's own program gives the stresses. Our own scripts fit the elastic constants to them, and apply the published formulas."}, "structure": {"cell": {"a": 6.205}, "sites": [["Zn", "4a", 0, 0, 0], ["Te", "4c", 0.25, 0.25, 0.25]], "relaxed_in": "rVV10", "starting_structure": "a measured one from the Crystallography Open Database"}, "values": {"longitudinal_sound_speed_of_a_polycrystal_in_km/s": 3.67, "shear_sound_speed_of_a_polycrystal_in_km/s": 1.99, "Debye_mean_of_the_sound_speeds_in_km/s": 2.2, "highest_sound_speed_in_any_direction_in_km/s": 3.91, "lowest_sound_speed_in_any_direction_in_km/s": 1.59, "acoustic_impedance_of_a_polycrystal_in_MRayl": 19.7, "Debye_temperature_from_the_elastic_constants_in_K": 211, "least_lattice_thermal_conductivity_at_300_K_by_Cahill's_model_in_W/(m_K)": 0.43, "lattice_thermal_conductivity_at_300_K_by_Slack's_formula_in_W/(m_K)": 6.2}, "notes_on_the_results": {"notes": ["Sound, from the elastic constants by VASP's rVV10: in a polycrystal 3.67 km/s lengthwise and 1.99 in shear, from a bulk modulus of 43.8 GPa, a shear modulus of 21.2 GPa and a density of 5.36 g/cm³. Its acoustic impedance is 19.7 MRayl.", "The three waves' speeds in km/s are 3.40, 2.31 and 2.31 along a. Over all directions they range from 1.59 to 3.91.", "Debye temperature: 211 K, from a mean speed of 2.20 km/s, which is over the single crystal's directions and weights the slowest waves most.", "Cahill's model gives 0.43 W/(m K) at 300 K for the conductivity that its lattice would have as a glass, which is roughly the least that it could have.", "Slack's formula gives 6.2 W/(m K) at 300 K, for 2 atoms in the primitive cell and a Grüneisen parameter of 1.72, which is only guessed from Poisson's ratio, 0.29. No scattering of phonons was calculated."]}, "run_times": {"this_calculation": ["The learned potential PET-OMat, finite-difference Hessian to precondition DFT's relaxation, 2 runs (2 atoms): 10 s each on 4 vCPUs (AMD EPYC).", "VASP, rVV10 relaxation in a fixed cell for the elastic constants, 2 runs (2 atoms, 1,024 k-points, 3 steps): 58 to 63 s each on 16 vCPUs.", "Together these used 34 vCPU-minutes."]}}